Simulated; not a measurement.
{"formula": "Sr2CeThP4", "space_group": "P2/m", "property": "band gap under pressure", "method": {"name": "r²SCAN+rVV10, from cells of slightly less and more volume with the shape and atoms relaxed, at 0 K", "program": "dft", "known_error": "In our tests of r²SCAN on nine mostly stiff crystals without moments, the gap's dE/d ln V was on average 1.0 eV from the measured one and its dE/dP 7 meV per GPa, though a soft crystal's error per GPa can be many times that."}, "notes": ["The slopes leave out spin–orbit coupling, which can change them.", "The remaining notes are on the crystal's structure and ground state.", "r²SCAN leaves the 4f electron of trivalent Ce at the Fermi level, which can make an insulator a metal. A partly filled 4f shell has several states in r²SCAN, and a calculation can end in one that is up to 0.1 eV per atom above the lowest."], "caution": "Some of these results are doubtful; see the notes after them.", "values": {"gap_slope_with_pressure_meV_per_GPa": 11.2, "gap_slope_with_log_volume_eV": -0.78, "least_direct_gap_slope_with_log_volume_eV": null, "hydrostatic_bulk_modulus_GPa": 69.8}, "structure": {"cell": {"a": 7.326, "b": 4.232, "c": 7.382, "beta": 109.34}, "sites": [["Sr", "1a", 0, 0, 0], ["Sr", "1e", 0.5, 0.5, 0], ["Ce", "1f", 0, 0.5, 0.5], ["Th", "1g", 0.5, 0, 0.5], ["P", "2m", 0.2366, 0, 0.7203], ["P", "2n", 0.2555, 0.5, 0.2762]], "relaxed_in": "r²SCAN+rVV10", "starting_structure": "a calculated one from the Alexandria database"}, "ground_state": {"method": "r²SCAN+rVV10", "program": "dft", "energy_above_hull_meV_per_atom": 2, "band_gap_eV": 0.77, "band_gap_with_spin_orbit_eV": 0.69, "magnetic_order": "none"}, "notes_on_the_results": {"notes": ["With 2% less and more volume (steps of 0.02 in ln V), and the shape and atoms relaxed, the pressure changes by +1.45 and −1.34 GPa, which is a bulk modulus of 69.8 GPa. Each 1% of volume changes a by 0.31%, b by 0.31% and c by 0.37%, and the angles too.", "The r²SCAN+rVV10 gap changes by +15 meV when squeezed and by −16 meV when stretched, so dE/d ln V is −0.78 eV and dE/dP is 11.2 meV per GPa.", "The least direct gap changes by −7 meV when squeezed and by −20 meV when stretched. Those make no single slope. The squeezed side alone gives a dE/d ln V of 0.37 eV and the stretched side −0.98, and neither counts as a result.", "A slope of under 1 eV in the volume is within the method's error, so even its sign is unsure.", "The remaining notes are on the crystal's structure and ground state.", "At its size, the gap in r²SCAN+rVV10 is typically 20 to 40% too narrow, by our tests, and can be under half the real one.", "Its Ce comes out tetravalent, with no moment, which is doubtful in a compound without N, O, F or Cl: in our tests Ce was trivalent in all 30 such compounds that had a gap and a measured structure, though most of their formulas ask for that. So the real crystal, if it exists, may have moments on Ce, and then a narrower gap or none, whatever the method's usual error."]}, "run_times": {"this_property": ["r²SCAN+rVV10 relaxation in a fixed cell, 7 runs (8 atoms, 200 k-points): from 6 s (1 step) to 21 s (3 steps) on 16 vCPUs, summing to 92 s.", "r²SCAN+rVV10 single point with band energies, 3 runs (8 atoms, 120 k-points, bands at 57 k-points): 6 to 10 s each on 16 vCPUs, summing to 23 s.", "Together these used 31 vCPU-minutes."]}}